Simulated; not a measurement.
{"formula": "RbSbS2", "space_group": "P-1", "property": "doping limits", "method": {"name": "r²SCAN+rVV10 supercells of the charged native defects, at one k-point, corrected for their size, and set against HSE06's band edges", "program": "VASP 6.6.1, with our DFT code for the band edges and the permittivity, and pydefect 0.10.1 for the correction", "known_error": "Where two crystals' limits differed by 0.75 eV or more, the one with the lower value had reached the higher measured carrier density in 26 of 26 p-type pairs, mostly against three oxides, and 36 of 47 n-type ones, and in wide gaps the limits can be too hopeful by 0.7 eV or more."}, "notes": ["The limits are from vacancies of Rb, Sb and S; interstitial Rb, Sb and S; the antisites S on Rb, S on Sb, Rb on S, Sb on Rb, Rb on Sb and Sb on S. Of the sites of S, only three were calculated. Net charges are in brackets, with any spin. With its electrons paired, each is taken at its usual charges, or, if it has none, at growing charges of both signs, up to one that is too great for it, and beyond 4 only as far as its ions' full charges lead. Unpaired electrons are tried where one of those states has a level for them. A listed state needn't be the defect's stable one anywhere in the gap, and at a high charge may include carriers that the host traps beside it. The supercell has 48 atoms, and its images lie 10.2 Å apart. There, at one mean-value k-point, away from Γ, VASP relaxed 86 defect structures with PBEsol, and then, with r²SCAN+rVV10, each defect's best at each charge that it held. A relaxation stops, often at its first step in the second functional, once it is predicted to gain under 4 meV more in the first or 8 meV in the second, and that gain is counted. One that runs out of steps may have up to 50 meV left. The size correction (after Kumagai and Oba) uses a static permittivity of 6 to 46 by axis.", "A limit is the Fermi level at which the first of these native defects costs nothing, and says nothing of whether a dopant dissolves or is shallow.", "The remaining notes are on the crystal's structure and ground state.", "A measured crystal that otherwise matches it is reported with a distortion to a lower symmetry, which the calculated one lacks.", "The gap in r²SCAN+rVV10 is typically 20 to 30% too narrow, by our tests."], "caution": "The crystal's structure or ground state is in some doubt; see the notes after the results.", "structure": {"cell": {"a": 6.45, "b": 6.467, "c": 12.095, "alpha": 101.11, "beta": 99.47, "gamma": 103.97}, "sites": [["Rb", "2i", 0.1702, 0.4361, 0.3466], ["Rb", "2i", 0.2118, 0.8907, 0.0778], ["Sb", "2i", 0.2843, 0.9877, 0.5868], ["Sb", "2i", 0.3051, 0.4161, 0.8463], ["S", "2i", 0.2611, 0.0235, 0.8179], ["S", "2i", 0.2915, 0.3754, 0.6239], ["S", "2i", 0.3056, 0.4226, 0.0922], ["S", "2i", 0.3285, 0.983, 0.3665]], "relaxed_in": "r²SCAN+rVV10", "starting_structure": "a calculated one from the Materials Project"}, "values": {"host_band_gap_eV": 2.69, "p_type_limit_above_valence_band_eV": null, "n_type_limit_below_conduction_band_eV": null, "growth_for_these_limits": "the best for each doping"}, "ground_state": {"method": "r²SCAN+rVV10", "program": "our DFT code", "energy_above_hull_meV_per_atom": 0, "magnetic_order": "none"}, "notes_on_the_results": {"notes": ["Aligned by the mean electrostatic potential, HSE06's valence-band top lies 0.31 eV below r²SCAN+rVV10's, and its conduction-band bottom 0.26 eV above r²SCAN+rVV10's, whose gap is 2.13 eV with the supercell's settings. These values leave out spin–orbit coupling, which hardly changes the ground state's gap. HSE06 can make a gap this wide too narrow, and both limits too hopeful. In our tests the limits were up to 0.7 eV too hopeful in main-group oxides and nitrides, and the gaps fell shortest in salts, while those of titanates and a tantalate were about right. The chemical potentials are bounded by the crystal's competing phases, calculated in our DFT code with r²SCAN+rVV10 at 0 K. Any lower form of its own formula is ignored.", "p-type limit: not settled, since the whole cell rearranged around Sb on Rb (4+) and one form of Sb on Rb (2+), which might pin first. The structures that did settle put it at 0.59 eV or more, counted from the valence-band top into the gap. With the Fermi level at that value, Sb on Rb (2+) costs nothing. This is with chemical potentials, counted from the elements at 0 K, of −2.58 eV for Rb, −0.86 eV for Sb and −0.03 eV for S, in equilibrium with solid Rb₃SbS₄ from the Materials Project and solid RbSb₂S₄ (structure by analogy).", "In that growth, with the Fermi level at the valence-band top, the formation energies, in the order in which the donors would pin it, are −1.18 eV for Sb on Rb (2+), −0.98 eV for interstitial Sb (5+), −0.25 eV for the S vacancy (2+), −0.20 eV for interstitial Sb (3+), −0.03 eV for S on Sb (+), 0.11 eV for S on Rb (3+), 0.29 eV for Rb on S (3+), 0.16 eV for S on Rb (+), 0.42 eV for S on Rb (2+, spin 1/2), 0.52 eV for interstitial Sb (2+, spin 1/2), 0.40 eV for Sb on Rb (+, spin 1/2), 0.95 eV for Rb on S (2+, spin 1/2), 0.62 eV for the S vacancy (+, spin 1/2), 1.52 eV for interstitial Rb (+) and 1.87 eV for Rb on S (+). Where a defect costs more at a greater charge, by these energies it never takes that charge with the Fermi level in the gap. For a lower form of S on Rb (+) and a lower form of S on Rb (3+) there is only a rough estimate from PBEsol, by which each would pin the Fermi level later. Sb on Rb (2+) has 5 S at 2.48 to 3.57 Å and 1 Sb at 4.10 Å, where Rb had 7 S at 3.32 to 3.53 Å and 3 Sb at 3.81 to 3.97 Å (of which 2 Sb are now 4.30 to 4.41 Å away and 2 S are now 3.77 to 4.53 Å away), and lies 0.8 Å off the site.", "n-type limit: not settled, since the whole cell rearranged around one form of S on Rb (3−), which might pin first. The structures that did settle put it at 0.55 eV or more, counted from the conduction-band bottom into the gap. With the Fermi level at that value, the Rb vacancy (−) and the Sb vacancy (3−) cost nothing. This is with chemical potentials, counted from the elements at 0 K, of −2.09 eV for Rb, 0.00 eV for Sb and −0.70 eV for S, in equilibrium with elemental Sb.", "In that growth, with the Fermi level at the conduction-band bottom, the formation energies, in the order in which the acceptors would pin it, are −0.55 eV for the Rb vacancy (−), −1.65 eV for the Sb vacancy (3−), −0.57 eV for Rb on Sb (2−), −0.48 eV for interstitial S (2−), −0.29 eV for the S vacancy (2−), −0.21 eV for the Sb vacancy (2−, spin 1/2), −0.05 eV for S on Rb (3−), 0.73 eV for Rb on S (3−), 0.25 eV for Sb on S (−), 0.66 eV for S on Rb (2−, spin 1/2), 0.43 eV for the S vacancy (−, spin 1/2), 0.63 eV for S on Rb (−), 1.43 eV for Rb on S (2−, spin 1/2), 0.86 eV for Rb on Sb (−, spin 1/2), 0.96 eV for interstitial S (−, spin 1/2) and 1.63 eV for Rb on S (−). Where a defect costs more at a greater charge, by these energies it never takes that charge with the Fermi level in the gap. Around the Rb vacancy (−), its 7 nearest S (at first 3.26 to 3.61 Å away) move about 0.05 Å outwards, its nearest Rb (at first 3.77 Å away) moves about 0.2 Å inwards, and its 2 nearest Sb (at first 3.80 to 3.97 Å away) move about 0.05 Å inwards.", "Interstitial Sb (4+) is left out, since it doesn't hold that charge here, and takes electrons from the valence band or from distant atoms. Whether a defect holds a charge was tested only in PBEsol or r²SCAN, so a state that is left out might be held with the Fermi level between r²SCAN's band edge and HSE06's. A hole or an electron in a wide orbital that is made of a band's own states is taken to move with that band's edge from r²SCAN to HSE06. The formation energies above include that change, which is 0.31 eV for S on Rb (2+, spin 1/2).", "The remaining notes are on the crystal's structure and ground state.", "Only estimates put some other structures of this formula higher, so one may still be lower. They rest partly on a stored DFT result in our DFT code's r²SCAN, shifted by a fit to the scale of our DFT code's r²SCAN+rVV10, and partly on a structure that a learned potential relaxed, and DFT didn't."]}, "run_times": {"this_property": ["Our DFT code, r²SCAN single point (16 atoms, 24 k-points): 12 s on 4 vCPUs (AMD EPYC).", "Our DFT code, r²SCAN single point (16 atoms, 100 k-points): 13 s on 16 vCPUs (AMD EPYC).", "Our DFT code, r²SCAN single point with band energies, 3 runs (16 atoms, 24 k-points): from 10 s (bands at 15 k-points) to 16 s (bands at 109 k-points) on 16 vCPUs (AMD EPYC), summing to 38 s.", "Our DFT code, HSE06 single point with band energies (16 atoms, 24 k-points, bands at 4 k-points): 2.9 min on 32 vCPUs (Intel Xeon).", "Our DFT code, r²SCAN single point with band energies (16 atoms, 50 k-points, bands at 4 k-points): 7 s on 16 vCPUs (AMD EPYC).", "Our DFT code, r²SCAN DFPT Γ-point phonons, permittivity and Born charges with their ground state (16 atoms, 40 k-points, further k-points of its own for the field's response): 43 s on 16 vCPUs (AMD EPYC).", "Our DFT code, r²SCAN DFPT Γ-point phonons with their ground state (16 atoms, 160 k-points): 4.2 min on 16 vCPUs (Intel Xeon).", "pydefect, finite-size charge corrections, 117 runs: 2 to 4 s each on 4 vCPUs, summing to 4.2 min.", "Our DFT code, r²SCAN DFPT permittivity and Born charges with their ground state (16 atoms, 40 k-points, further k-points of its own for the field's response): 21 s on 16 vCPUs (AMD EPYC).", "Our DFT code, RPA@r²SCAN dielectric matrix at one q-point with its ground state (16 atoms, 2 k-points, 1,954 empty bands, 150 eV screening cutoff): 2.5 min on 16 vCPUs (Intel Xeon).", "Our DFT code, DD-RSH-CAM single point (16 atoms, 24 k-points): 2.1 min on 32 vCPUs (Intel Xeon).", "Our DFT code, DD-RSH-CAM's screened stand-in single point with band energies (16 atoms, 24 k-points, bands at 4 k-points): 2.9 min on 32 vCPUs (Intel Xeon).", "Its runs, timed or not, include those on the perfect crystal, and any on an element, but not those behind its hull of competing phases."]}}